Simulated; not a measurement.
{"formula": "CrO3", "space_group": "Ama2", "property": "band gap", "method": {"name": "HSE06, without phonons or spin–orbit coupling, but for the values that name the coupling", "program": "dft", "known_error": "We have no test on chromates, and in our tests on 35 oxides of other early transition metals with wide gaps, HSE06 lay 1.0 eV above the measured edge of absorption on average."}, "notes": ["The chromate ion also absorbs light below this gap, by an excitation within the ion, so the gap is no edge of absorption.", "HSE06's band edges were sought on its k-mesh, at points where the ground state's bands lie at or near their edges, and where its own levels pointed to a narrower gap. So a place that symmetry doesn't fix is usually taken from those bands, and is only rough.", "Coordinates of k are in the reciprocal axes of the conventional cell."], "values": {"band_gap_eV": 3.41, "gap_type": "indirect", "valence_top_at": "zone-boundary point k = (0.5, 0.5, 0.5)", "conduction_bottom_at": "near k = (0, 0, 0.4)", "least_direct_gap_eV": 3.49, "least_direct_gap_at": "zone-boundary point k = (0, 0.5, 0.5)", "band_gap_with_spin_orbit_eV": 3.41}, "measured": ["Measured: band gap 2.0 eV.", "Measured: optical gap 2.0 eV.", "Measured: optical gap 2.0 eV (crystalline)."], "structure": {"cell": {"a": 5.684, "b": 8.253, "c": 4.682}, "sites": [["Cr", "4b", 0.25, 0.1033, 0], ["O", "4a", 0, 0, 0.1158], ["O", "4b", 0.25, 0.1191, 0.6679], ["O", "4b", 0.25, 0.2778, 0.1312]], "relaxed_in": "r²SCAN+rVV10", "starting_structure": "a calculated one from the Materials Project"}, "ground_state": {"method": "r²SCAN+rVV10", "program": "dft", "energy_above_hull_meV_per_atom": 43, "band_gap_eV": 2.25, "magnetic_order": "none"}, "notes_on_the_results": {"notes": ["Spin–orbit coupling doesn't change the gap in r²SCAN on this structure, and so is taken not to change HSE06's."]}, "run_times": {"this_property": ["HSE06 single point with band energies (8 atoms, 90 k-points, bands at 2 k-points): 27 s on 16 vCPUs (AMD EPYC).", "r²SCAN single point, 2 runs (8 atoms): 3 s (90 k-points) and 7 s (384 k-points) on 4 vCPUs (AMD EPYC).", "r²SCAN single point with band energies, 3 runs (8 atoms, 90 k-points): from 8 s (bands at 103 k-points) to 10 s (bands at 61 k-points) on 4 vCPUs (AMD EPYC), summing to 26 s.", "r²SCAN+SOC single point with band energies (8 atoms, 90 k-points, with a search for the band edges): 39 s on 16 vCPUs (AMD EPYC).", "Together these used 20 vCPU-minutes.", "Of these, the runs added for a study of the band edges with spin–orbit coupling used 13 vCPU-minutes."]}}